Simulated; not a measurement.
{"material": "amorphous SiO₂/largely crystalline HfO₂ with an oxide layer of 50% Sn and 50% W, at 10.9×10¹⁴ cations/cm²", "family": "thinner and thicker dipole layers between amorphous silica and largely crystalline hafnia", "design": {"dopant": "W", "codopant": "Sn", "share": 50, "cations": 12}, "added_cations_1e14_per_cm2": {"Sn": 5.44, "W": 5.44}, "method": "Learned potentials made this structure. NEP89 quenched the two films, and PET-MAD relaxed them, and then, with every mass set to 25 u, melted the middle of the stack at 5000 K, held it at 3200 K for 4.5 ps, cooled it to 1400 K in 9 ps and then to 100 K, and relaxed it. r²SCAN at 500 eV (PAW, Γ point, dipole correction) then relaxed it for up to 12 steps, towards 0.12 eV/Å. Atoms tagged 0 stayed where the potentials put them, and those tagged 2 moved as one body. The undoped stacks' and crystalline oxides' values were calculated beforehand in the DFT code, with the same PAW files. A threshold shift is the vacuum step of a blank, which is the same stack with a layer of HfO₂, less this stack's. The blank's layer has as many cations as this one. What HSE06 adds to the blank is taken from a blank with eight. No cell was tested for whether bonds still join the silica to the hafnia.", "check_against_measurements": "At this dose the method failed its check. With La, Al and Y, mean shifts from the blank were 0.37 V off, where predicting no shift gives 0.29, though the three came out in the measured order. From the stack with no layer, which wasn't the check's zero, they were 0.20 V off. The measured values were interpolated or scaled from other doses, and the other elements and quantities are unchecked at this one. No measured shift was compared for Sn. No measured shift was compared for W.", "limits": "There is no silicon channel, gate metal or fixed charge, and the layer was put at the interface by hand. The potentials have no explicit long-range electrostatics. PET-MAD's energies favour large dipoles more than r²SCAN's do, so it probably exaggerates differences between layers. The slab's free faces can set its gap. The melt's height is fixed by an assumed volume for each oxide, which the added thickness mostly repeats.", "note": "This is one small glass. Its step scatters from glass to glass by 0.6 to 1.2 V, depending on the layer, so only the mean of many is a prediction. A state's shares are as the DFT code divides it among the atoms, and another division would give other shares.", "zero_of_the_shifts": "The blank only adds HfO₂ to HfO₂, which should shift nothing, yet its vacuum step lies 0.41 ± 0.05 V from that of the stack with no layer, for an unknown cause. So the zero of these shifts is unsure by about that much, and those from the blank were mostly more negative than the measured ones.", "threshold_shift_of_all_cells_V": {"mean": -0.424, "standard_error": 0.084, "cells": 115, "mean_from_the_stack_with_no_layer": -0.031}, "r2SCAN": {"vacuum_step_hafnia_less_silica_eV": -0.755, "slab_gap_eV": 2.117, "highest_filled_state_shares": {"O": 0.94, "Si": 0.0, "Hf": 0.05, "Sn": 0.01, "W": 0.0}, "lowest_empty_state_shares": {"O": 0.54, "Si": 0.0, "Hf": 0.03, "Sn": 0.33, "W": 0.1}, "threshold_shift_V": -0.53, "largest_force_left_eV_per_angstrom": 0.482, "dopants": {"Sn": {"effective_coordination_number": 4.77, "oxygen_bond_angstrom": 2.009, "share_of_its_oxygens_on_Si": 0.12, "share_of_its_oxygens_on_Hf": 0.38}, "W": {"effective_coordination_number": 4.73, "oxygen_bond_angstrom": 1.857, "share_of_its_oxygens_on_Si": 0.03, "share_of_its_oxygens_on_Hf": 0.52}}, "Si_O_Si_bridges": 46, "oxygens_on_one_Si": 4, "O_O_bonds": 0}, "structure_from_the_learned_potentials": {"cell_angstrom": [10.5, 10.5, 32.0], "elements": "O O Si Si Si Si O Si O O O Si O O O O O O O O Si Si Si Si O O O O O O O Si O O O O O O Si O Si O O O Si Si Si Si O O Si Si Si O O O Si O O O O O O Si Si Si O O O O O O Hf O O O Hf O Hf O O Hf Hf O Hf O O O O Hf O Hf Hf O O O O O O O O O O O O O O O O Hf O O Hf Hf O Hf O O O O Hf Hf Hf O Hf Hf Hf Hf O O O O O O Hf O O O O Hf Hf O O Hf O Sn Sn Sn O Sn W O O Sn O O O O O O O O O O O O O O O Sn W O O W W O O O O O O O W O O W", "tags": "010000111110011101010010010000100010011011011011111011111011000100110000112111222221222122211122112221212111111212222112121212211211222112112121111111111111111111111111111111111111111111", "positions_angstrom": [[1.488, 1.186, 7.049], [3.676, 1.216, 10.26], [5.208, 3.607, 6.393], [2.001, 6.512, 8.614], [0.108, 1.765, 7.743], [2.524, 10.424, 6.823], [8.495, 4.344, 11.946], [7.908, 0.929, 11.756], [3.646, 3.1, 11.97], [3.73, 0.484, 12.809], [7.158, 2.277, 12.221], [10.142, 4.735, 8.043], [2.964, 9.984, 8.342], [7.761, 8.66, 10.761], [2.635, 8.672, 12.247], [4.316, 3.174, 15.007], [0.076, 7.246, 5.249], [7.532, 10.378, 12.906], [6.92, 10.474, 6.261], [0.398, 8.921, 15.781], [5.449, 0.636, 6.595], [6.545, 5.991, 6.534], [4.316, 4.586, 11.746], [3.738, 6.014, 6.258], [5.057, 3.62, 8.009], [6.704, 3.877, 10.038], [7.717, 6.801, 5.778], [5.443, 2.107, 5.916], [2.614, 6.814, 5.425], [1.752, 9.341, 5.891], [1.914, 7.326, 10.071], [5.653, 4.68, 9.072], [9.348, 0.839, 7.234], [1.266, 7.563, 7.617], [5.276, 9.478, 9.891], [9.539, 5.99, 7.222], [3.376, 6.123, 7.843], [5.35, 8.836, 13.03], [9.539, 4.966, 10.887], [9.103, 8.836, 6.364], [3.812, 9.38, 13.154], [0.262, 1.667, 9.35], [10.342, 3.314, 7.263], [9.534, 0.944, 11.572], [7.031, 3.767, 11.633], [9.23, 7.217, 6.178], [3.156, 1.582, 11.755], [6.948, 8.996, 13.517], [4.478, 5.066, 10.174], [9.305, 4.388, 9.385], [0.441, 0.889, 10.762], [4.172, 0.146, 9.22], [1.403, 8.488, 11.145], [1.1, 9.93, 10.429], [9.075, 6.499, 10.796], [10.43, 8.276, 11.859], [8.847, 7.839, 11.642], [7.96, 9.428, 8.458], [1.538, 1.62, 11.72], [7.258, 0.638, 10.31], [6.523, 4.466, 5.967], [3.907, 4.44, 5.83], [3.986, 0.092, 6.075], [6.951, 9.643, 9.761], [1.427, 7.761, 6.001], [8.323, 10.082, 7.032], [5.812, 4.54, 12.382], [9.609, 1.112, 20.227], [5.176, 6.732, 6.067], [1.083, 5.178, 8.654], [6.45, 5.825, 8.185], [5.37, 0.556, 8.214], [7.468, 1.666, 22.663], [4.063, 4.774, 17.142], [7.505, 4.253, 24.929], [6.456, 8.785, 19.693], [7.632, 7.052, 22.676], [0.503, 5.714, 21.307], [7.506, 8.034, 26.307], [0.51, 6.788, 24.726], [4.005, 4.259, 24.938], [5.756, 5.37, 25.212], [4.004, 8.037, 26.313], [9.118, 8.262, 23.316], [5.756, 0.126, 25.22], [0.505, 4.258, 24.938], [9.255, 1.488, 26.7], [1.006, 2.82, 21.715], [2.254, 1.493, 26.708], [4.005, 2.789, 26.331], [5.756, 1.49, 26.698], [0.235, 7.545, 22.492], [2.066, 4.456, 21.48], [0.951, 1.212, 16.731], [2.256, 9.186, 26.744], [2.255, 3.938, 26.751], [2.402, 7.121, 16.577], [2.338, 0.614, 22.957], [9.252, 3.934, 26.749], [0.508, 9.512, 24.928], [3.998, 1.54, 24.745], [5.87, 8.243, 22.324], [2.254, 6.743, 26.691], [4.172, 6.786, 18.799], [7.504, 1.536, 24.742], [4.614, 0.698, 20.687], [8.584, 9.122, 17.647], [5.74, 5.726, 23.102], [8.865, 7.59, 20.988], [3.326, 2.088, 19.564], [1.091, 4.875, 16.864], [3.993, 6.788, 24.727], [9.146, 4.88, 20.989], [0.507, 8.036, 26.312], [5.758, 9.181, 26.739], [2.256, 0.131, 25.225], [7.506, 9.508, 24.921], [0.369, 9.6, 18.545], [9.102, 5.617, 22.968], [4.004, 9.513, 24.928], [0.478, 0.877, 21.965], [0.505, 2.788, 26.332], [4.129, 1.523, 22.687], [9.257, 6.738, 26.68], [2.372, 5.758, 18.265], [9.255, 5.369, 25.212], [2.255, 5.376, 25.216], [3.877, 7.024, 22.617], [5.675, 0.247, 23.016], [5.758, 3.935, 26.75], [7.396, 1.022, 18.352], [5.551, 4.585, 19.352], [5.754, 6.741, 26.678], [0.507, 1.54, 24.745], [7.505, 2.786, 26.328], [2.518, 5.341, 23.171], [9.272, 0.664, 23.037], [9.254, 9.179, 26.738], [7.013, 9.078, 15.107], [5.609, 4.398, 21.508], [9.257, 0.125, 25.221], [3.753, 3.028, 21.338], [7.504, 6.782, 24.724], [8.537, 4.932, 17.372], [6.311, 1.615, 15.95], [2.044, 9.113, 19.844], [0.607, 3.099, 16.013], [7.152, 10.329, 16.615], [5.769, 2.9, 22.943], [0.6, 6.807, 15.783], [5.661, 9.616, 21.054], [8.694, 3.496, 19.071], [2.032, 0.709, 19.955], [8.373, 7.743, 19.097], [9.288, 6.42, 16.339], [8.982, 0.539, 16.16], [8.612, 3.055, 21.744], [3.949, 5.618, 21.172], [9.314, 5.884, 19.032], [7.259, 5.561, 21.083], [1.644, 7.194, 19.357], [1.36, 3.189, 14.228], [6.529, 4.336, 16.784], [4.994, 7.244, 16.444], [2.359, 3.966, 19.344], [2.18, 7.898, 22.828], [4.249, 2.156, 17.766], [3.447, 9.178, 14.793], [5.225, 9.839, 16.95], [1.548, 4.771, 13.068], [5.375, 5.742, 18.031], [3.28, 5.528, 12.54], [7.238, 0.269, 21.102], [3.923, 8.648, 16.522], [5.234, 2.956, 16.418], [9.241, 3.432, 16.286], [3.892, 8.769, 20.886], [0.53, 4.668, 11.419], [0.662, 9.328, 21.348], [0.73, 6.297, 13.941], [2.974, 9.276, 17.937], [6.537, 2.588, 20.52], [8.063, 1.906, 19.744], [7.073, 6.539, 18.005], [8.003, 7.807, 13.049], [10.39, 10.174, 16.934]]}, "structure_after_r2SCAN": {"cell_angstrom": [10.5, 10.5, 32.0], "elements": "O O Si Si Si Si O Si O O O Si O O O O O O O O Si Si Si Si O O O O O O O Si O O O O O O Si O Si O O O Si Si Si Si O O Si Si Si O O O Si O O O O O O Si Si Si O O O O O O Hf O O O Hf O Hf O O Hf Hf O Hf O O O O Hf O Hf Hf O O O O O O O O O O O O O O O O Hf O O Hf Hf O Hf O O O O Hf Hf Hf O Hf Hf Hf Hf O O O O O O Hf O O O O Hf Hf O O Hf O Sn Sn Sn O Sn W O O Sn O O O O O O O O O O O O O O O Sn W O O W W O O O O O O O W O O W", "tags": "010000111110011101010010010000100010011011011011111011111011000100110000112111222221222122211122112221212111111212222112121212211211222112112121111111111111111111111111111111111111111111", "positions_angstrom": [[1.488, 1.186, 7.049], [3.649, 1.254, 10.203], [5.208, 3.607, 6.393], [2.001, 6.512, 8.614], [0.108, 1.765, 7.743], [2.524, 10.424, 6.823], [8.497, 4.275, 11.938], [7.865, 0.928, 11.726], [3.595, 3.155, 11.879], [3.702, 0.539, 12.728], [7.084, 2.256, 12.194], [10.142, 4.735, 8.043], [2.964, 9.984, 8.342], [7.648, 8.591, 10.714], [2.528, 8.733, 12.188], [4.049, 3.358, 14.694], [0.076, 7.246, 5.249], [7.467, 10.349, 12.833], [6.92, 10.474, 6.261], [0.125, 9.104, 15.512], [5.449, 0.636, 6.595], [6.545, 5.991, 6.534], [4.311, 4.624, 11.722], [3.738, 6.014, 6.258], [5.057, 3.62, 8.009], [6.696, 3.873, 10.036], [7.717, 6.801, 5.778], [5.443, 2.107, 5.916], [2.614, 6.814, 5.425], [1.752, 9.341, 5.891], [1.865, 7.336, 10.062], [5.653, 4.68, 9.072], [9.348, 0.839, 7.234], [1.266, 7.563, 7.617], [5.241, 9.481, 9.887], [9.539, 5.99, 7.222], [3.376, 6.123, 7.843], [5.228, 8.847, 12.903], [9.508, 4.941, 10.87], [9.103, 8.836, 6.364], [3.714, 9.435, 13.075], [0.228, 1.704, 9.346], [10.342, 3.314, 7.263], [9.492, 0.972, 11.568], [7.009, 3.755, 11.63], [9.23, 7.217, 6.178], [3.117, 1.633, 11.688], [6.809, 8.988, 13.416], [4.491, 5.11, 10.158], [9.278, 4.388, 9.363], [0.39, 0.913, 10.746], [4.172, 0.146, 9.22], [1.308, 8.512, 11.096], [1.01, 9.95, 10.375], [8.991, 6.457, 10.81], [10.319, 8.309, 11.782], [8.751, 7.818, 11.612], [7.96, 9.428, 8.458], [1.502, 1.635, 11.684], [7.249, 0.624, 10.269], [6.523, 4.466, 5.967], [3.907, 4.44, 5.83], [3.986, 0.092, 6.075], [6.914, 9.636, 9.731], [1.427, 7.761, 6.001], [8.323, 10.082, 7.032], [5.799, 4.546, 12.375], [9.236, 1.423, 19.891], [5.176, 6.732, 6.067], [1.083, 5.178, 8.654], [6.45, 5.825, 8.185], [5.37, 0.556, 8.214], [7.181, 1.856, 22.355], [3.766, 4.954, 16.793], [7.175, 4.442, 24.576], [6.231, 9.018, 19.453], [7.307, 7.249, 22.344], [0.159, 5.93, 20.944], [7.176, 8.223, 25.955], [0.181, 6.976, 24.374], [3.676, 4.448, 24.586], [5.426, 5.559, 24.859], [3.674, 8.226, 25.961], [8.784, 8.476, 22.972], [5.426, 0.314, 24.868], [0.176, 4.447, 24.585], [8.925, 1.677, 26.348], [0.601, 3.056, 21.356], [1.925, 1.682, 26.355], [3.675, 2.978, 25.979], [5.426, 1.679, 26.345], [-0.098, 7.73, 22.173], [1.703, 4.662, 21.123], [0.639, 1.4, 16.555], [1.926, 9.374, 26.392], [1.926, 4.126, 26.398], [2.118, 7.277, 16.291], [2.005, 0.845, 22.592], [8.922, 4.122, 26.397], [0.178, 9.701, 24.575], [3.668, 1.729, 24.392], [5.57, 8.477, 22.012], [1.924, 6.932, 26.339], [3.914, 7.324, 18.1], [7.174, 1.724, 24.39], [4.261, 0.934, 20.356], [8.293, 9.34, 17.385], [5.386, 5.907, 22.721], [8.589, 7.719, 20.668], [2.982, 2.267, 19.238], [0.764, 5.084, 16.652], [3.664, 6.977, 24.375], [8.809, 5.134, 20.584], [0.178, 8.224, 25.96], [5.428, 9.37, 26.387], [1.926, 0.32, 24.873], [7.176, 9.697, 24.569], [0.005, 9.732, 18.293], [8.773, 5.806, 22.613], [3.674, 9.701, 24.575], [0.162, 1.093, 21.568], [0.176, 2.977, 25.98], [3.795, 1.755, 22.332], [8.927, 6.927, 26.327], [2.148, 5.932, 17.973], [8.926, 5.558, 24.859], [1.925, 5.564, 24.864], [3.55, 7.196, 22.267], [5.338, 0.423, 22.648], [5.429, 4.124, 26.398], [7.09, 1.267, 17.991], [5.151, 5.225, 18.976], [5.424, 6.93, 26.326], [0.177, 1.729, 24.393], [7.176, 2.975, 25.976], [2.208, 5.516, 22.812], [8.957, 0.874, 22.671], [8.924, 9.367, 26.385], [6.792, 9.124, 14.997], [5.263, 4.641, 21.057], [8.927, 0.314, 24.868], [3.375, 3.254, 20.998], [7.174, 6.971, 24.371], [8.263, 5.158, 17.021], [5.955, 1.734, 15.645], [1.709, 9.314, 19.526], [0.31, 3.271, 15.848], [6.858, 10.504, 16.372], [5.472, 3.072, 22.445], [0.341, 7.007, 15.484], [5.325, 9.854, 20.764], [8.439, 3.772, 18.711], [1.65, 0.929, 19.663], [8.048, 7.959, 18.805], [9.022, 6.597, 15.925], [8.695, 0.687, 15.849], [8.095, 3.279, 21.294], [3.56, 5.872, 20.746], [9.026, 6.157, 18.656], [6.93, 5.821, 20.708], [1.439, 7.364, 19.072], [1.218, 3.319, 14.143], [6.231, 4.509, 16.472], [4.781, 7.313, 15.881], [2.031, 4.135, 18.997], [1.868, 8.082, 22.443], [3.883, 2.342, 17.424], [3.296, 9.314, 14.686], [5.027, 9.806, 16.878], [1.534, 4.86, 12.982], [5.12, 6.083, 17.427], [3.286, 5.584, 12.508], [6.841, 0.682, 20.695], [3.673, 8.693, 16.413], [4.925, 3.116, 16.124], [8.94, 3.624, 15.95], [3.624, 9.016, 20.525], [0.521, 4.667, 11.341], [0.324, 9.522, 21.018], [0.646, 6.432, 13.682], [2.608, 9.542, 17.642], [6.054, 3.058, 19.786], [7.669, 2.21, 19.39], [6.845, 6.808, 17.543], [7.892, 7.798, 13.011], [10.084, 10.342, 16.677]]}, "run_times": ["melt and quench of 2 cells with the learned potential PET-MAD, 64 runs (186 atoms): 2,515 to 9,291 s each on 4 vCPUs (AMD EPYC, Intel Xeon).", "r²SCAN relaxation, 127 runs (186 atoms): 167 to 864 s each on 16 vCPUs (AMD EPYC, Intel Xeon).", "HSE06 single point, 4 runs (186 atoms): 613 to 890 s each on 16 vCPUs (AMD EPYC)."]}